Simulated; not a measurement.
{"formula": "C4H8Cl2CuN2O4", "space_group": "C2/c", "property": "magnetic ground state among collinear orders", "method": {"name": "r²SCAN+rVV10", "program": "dft", "known_error": "On insulators without a U in our tests, it told rightly whether a magnet has a net moment or is an antiferromagnet in 124 of 135, missed measured ordered moments by 0.4 μB on average, and gave an order to 9 of 22 that really have none. Its competing phases and elements may have used any of our builds. Put on one zero, their energies agreed within 0.13 meV per atom in nine of ten, but about one magnetic run in fifty ended in another state."}, "notes": ["The moments are spins alone, and a site's is that within a sphere whose radius is about 0.4 of its atom's shortest bond.", "Without a U, the gap in r²SCAN+rVV10 of a compound with moments on an open d shell can be several times too narrow."], "caution": "Some of these results are doubtful; see the notes after them.", "structure": {"cell": {"a": 16.92, "b": 5.515, "c": 10.303, "beta": 115.44}, "sites": [["N", "8f", 0.0873, 0.0371, 0.5411], ["H", "8f", 0.0527, 0.3419, 0.409], ["H", "8f", 0.1092, 0.275, 0.1656], ["H", "8f", 0.2053, 0.3689, 0.6022], ["H", "8f", 0.2304, 0.0328, 0.766], ["Cu", "4c", 0.25, 0.25, 0], ["C", "8f", 0.0277, 0.191, 0.448], ["C", "8f", 0.0597, 0.1539, 0.0928], ["O", "8f", 0.1708, 0.0718, 0.5813], ["O", "8f", 0.2282, 0.4656, 0.1316], ["Cl", "8f", 0.1193, 0.3549, 0.823]], "relaxed_in": "r²SCAN+rVV10", "starting_structure": "a measured one from the Crystallography Open Database"}, "values": {"magnetic_order": "antiferromagnetic", "kind_of_order_is_decided_in_this_method": true, "net_moment_μB_per_formula_unit": 0.0, "site_moments_μB": {"Cu": [0.66, -0.66], "Cl": [0.08, -0.08]}, "list_of_orders": [{"order": "the ground state's order (spins opposed in none of the Cu–Cu pairs at 5.52 Å, none at 5.84 Å and all at 7.79 Å)", "energy_meV_per_magnetic_atom": -2.2}, {"order": "spins opposed in all of the Cu–Cu pairs at 5.52 Å, half at 5.84 Å and all at 7.79 Å", "energy_meV_per_magnetic_atom": -2.0}, {"order": "spins opposed in none of the Cu–Cu pairs at 5.52 Å, all at 5.84 Å and all at 7.79 Å", "energy_meV_per_magnetic_atom": -1.9}, {"order": "spins opposed in none of the Cu–Cu pairs at 5.52 Å, half at 5.84 Å and half at 7.79 Å", "energy_meV_per_magnetic_atom": -1.1}, {"order": "parallel spins", "energy_meV_per_magnetic_atom": 0}]}, "ground_state": {"method": "r²SCAN+rVV10", "program": "dft", "energy_above_hull_meV_per_atom": 338}, "notes_on_the_results": {"notes": ["By their coarse meshes of k-points, the list's energies can be several meV off.", "Spins are parallel out to 5.84 Å, and opposed in all of the Cu–Cu pairs at 7.79 Å and in all at 8.90 Å. The spins form alternating (100) layers, 7.6 Å apart.", "This is the lowest state found from nine collinear starts. The list's distances and energies, per Cu, are from rougher runs with fewer k-points, on the structure relaxed from parallel spins. With the full k-points, and relaxed only where that promised a gain, this state lies 2.3 meV per Cu below parallel spins. Relaxing this order promised next to no gain, so its structure is the one to which the parallel start relaxed. The list leaves out further states, from −1.0 up."]}}